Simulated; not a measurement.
{"step": "SiClF3* → SiF3* + Cl*", "face": "CoSi₂(111)", "about": "Part of a network of reactions for the thermal atomic layer deposition of CoSi2 on itself. The slab was cut from the crystal at rev-vdW-DF2's lattice (a = 5.349 Å), and is 10.7 Å thick, with its lowest 50% of atoms held and Si outermost. In rev-vdW-DF2 it had the lowest surface energy of 18 endings of 9 low-index faces that aren't polar, each in its smallest cell, at chemical potentials midway between those of the film's equilibria with its two neighbouring solids. In rev-vdW-DF2's tests of this slab with Cl, CO and an adatom, a finer k-mesh than the energies' moved an energy of adsorption by up to 0.02 eV (1.6%), a wider cell (where the site was the same) by 0.01 eV (1.2%), and more held layers by 0.09 eV (7.5%), where the percentages are of those energies' mean size.", "method": "Plane-wave PAW DFT in our DFT code. rev-vdW-DF2 made the structures and vibrations, from starts that learned potentials proposed, and r²SCAN+rVV10, optB88-vdW and RPBE are single points on those structures. optB88-vdW is close kin to rev-vdW-DF2, so their agreement shows little, and RPBE has no dispersion, so it binds large fragments too weakly. A star marks what is adsorbed. Each fragment is alone in its cell on a clean face, where a film that grows is crowded and rough. Energies are electronic, with no zero-point energy unless they say so. The slab is Co36Si72, with its lowest 54 atoms held, in a cell of 1.12 nm² by 30 Å, with a dipole correction. Its k-mesh is 2×2 shifted for structures and 3×3 shifted for energies, which are extrapolated from a Gaussian smearing of 0.2 eV. Each energy had a search for lower electronic states. rev-vdW-DF2's also tested for a magnet, and the other methods have spin only where it found one. Wavenumbers are with the slab held still, so by the reduced mass the stretch of a bond to one of its atoms is too low, by up to about half where that atom is much the lighter. Reactants and products are each at their lowest found, and apart, from runs that aren't among those timed here. For a metal complex that any cycle doses, a whole silane, H2, O2, O3 and N2O, that is only among the forms in which it lands from the gas. Free molecules and solids were relaxed in rev-vdW-DF2 too, in cells and meshes of their own, and each method has one cutoff for them and the slab. Atoms count as bonded within 1.22 times the sum of their covalent radii plus 0.1 Å, and hollows of different stacking aren't told apart.", "search": "The learned potential PET-MAD began 18 scans and 40 guesses with the bonds half made, and refined the lowest, which it also tried at 24 other places. Another learned potential climbed from 32 copies of the lowest tops. DFT tried 4 of the lowest paths, and a lower one may exist. Moves between sites and conformers are taken to be faster than the step. One calculator jumped between all these structures, which is the likely cause of any warning on its trajectory's energy.", "known_errors": ["Against 15 barriers of small molecules on Ru, Rh, Ir and NiAl, derived from measurements (three are those of functionals that match molecular beams, one of them RPBE), the mean absolute error was 0.41 eV (46% of the mean size) in rev-vdW-DF2, 0.50 (55%) in r²SCAN+rVV10, 0.35 (39%) in optB88-vdW and 0.16 (18%) in RPBE. On average rev-vdW-DF2 put the 7 from the gas 0.56 eV (77%) too low, the 5 splittings on the surface 0.29 eV (31%) too low and the 3 recombinations 0.28 eV (22%) too high. In rev-vdW-DF2, 29 differences between them of over 0.2 eV (0.87 on average) were 58% off, and 86% had the right sign. So rev-vdW-DF2 missed our pass mark (0.2 eV and 25%, with differences under 50% off and 85% right in sign). RPBE met it. Trends between faces are barely tested. No measured case had a halogen, a precursor or a large ligand, or was on Mo or a silicide.", "A random 162 steps were searched again on PET-MAD alone, about three times as hard and from another seed. In rev-vdW-DF2 its top was over 0.1 eV lower (about 14% of a typical barrier) in 24, and that much higher in 11. Only 10 of the lower ones were converged saddles that lead to the products, and those were at most 0.5 eV lower.", "As a test of the program alone, VASP made r²SCAN+rVV10 single points on the same structures for 1099 steps of smaller fragments without spin. Its barriers differed from our DFT code's by a mean 0.004 eV (0.6% of their mean size), and by at most 0.03."], "outcome": "The top is a saddle that was converged on DFT's forces, with a negative curvature along its mode. DFT relaxations from its two sides gave the structures before and after it. Those could stop at 0.05 eV/Å, so either may be a shelf and no true minimum.", "top_above_the_reactants_eV": {"rev-vdW-DF2": 0.96, "r²SCAN+rVV10": 0.9, "optB88-vdW": 1.03, "RPBE": 1.29, "range": "0.39 eV, 37% of their mean size (0.13 eV without RPBE)"}, "top_above_the_free_molecule_eV": {"rev-vdW-DF2": 0.7, "r²SCAN+rVV10": 0.6, "optB88-vdW": 0.69, "RPBE": 1.42, "range": "0.82 eV, 96% of their mean size (0.10 eV without RPBE)", "signs": "agree"}, "reaction_energy_eV": {"rev-vdW-DF2": -0.77, "r²SCAN+rVV10": -0.97, "optB88-vdW": -0.66, "RPBE": -0.36, "range": "0.61 eV, 88% of their mean size (0.31 eV without RPBE)", "signs": "agree"}, "rates": {"about": "By transition-state theory, at kT/h over the highest in free energy of the top and the two sides, with no tunnelling, diffusion or count of equivalent paths. Where two fragments meet, a constant is per site, and is to be multiplied by both coverages. The adsorbate's atoms vibrate harmonically on a rigid slab, with imaginary modes and those under 50 cm⁻¹ raised to that, which understates the entropy of what is loosely bound.", "°C": [200, 300, 400], "forward": {"rev-vdW-DF2_zero_point_change_to_the_top_eV": -0.03, "rev-vdW-DF2_prefactor_over_the_top_at_300_°C_per_s": "1.0e+12", "log10_rate_constant_per_s": {"rev-vdW-DF2": [2.1, 3.8, 5.1], "r²SCAN+rVV10": [2.7, 4.4, 5.5], "optB88-vdW": [1.3, 3.2, 4.5], "RPBE": [-1.5, 0.9, 2.6], "range": [4.2, 3.5, 2.9], "range_without_RPBE": [1.4, 1.2, 1.0]}}, "backward": {"rev-vdW-DF2_zero_point_change_to_the_top_eV": 0.0, "rev-vdW-DF2_prefactor_over_the_top_at_300_°C_per_s": "6.9e+12", "log10_rate_constant_per_s": {"rev-vdW-DF2": [-5.6, -2.3, -0.1], "r²SCAN+rVV10": [-7.0, -3.5, -1.1], "optB88-vdW": [-5.1, -2.0, 0.2], "RPBE": [-4.7, -1.7, 0.5], "range": [2.3, 1.8, 1.6], "range_without_RPBE": [1.9, 1.5, 1.3]}}, "from_the_gas": {"about": "Of an ideal gas that is trapped at every collision, and then either leaves or takes this step, on 15 sites a nm².", "collisions_per_site_and_s_at_10_Pa": [7400.0, 6700.0, 6200.0], "log10_chance_per_collision": {"rev-vdW-DF2": [-11.4, -9.9, -8.8], "r²SCAN+rVV10": [-10.4, -9.1, -8.1], "optB88-vdW": [-11.3, -9.8, -8.7], "RPBE": [-19.0, -16.2, -14.2], "range": [8.6, 7.1, 6.1], "range_without_RPBE": [1.0, 0.8, 0.7]}}}, "in_rev-vdW-DF2": {"apart": {"SiClF3*": "no bond to the slab", "Cl*": "Cl to 1 Co and 1 Si", "SiF3*": "Si to 1 Co and 3 Si"}, "along_the_path": {"before": {"eV_against_the_top_on_the_structures_mesh": -0.97, "parting_Si2–Cl5_Å": 2.01, "bonded": "no bond to the slab"}, "top": {"eV_against_the_top_on_the_structures_mesh": 0.0, "parting_Si2–Cl5_Å": 2.19, "bonded": "Si to 1 Si; Cl to 1 Co"}, "after": {"eV_against_the_top_on_the_structures_mesh": -1.26, "parting_Si2–Cl5_Å": 3.37, "bonded": "Si to 1 Si; Cl to 1 Co and 1 Si"}}, "at_the_top": {"bonds_to_the_slab_Å": {"Si2–Si(s)": [2.84], "Cl5–Co(s)": [2.49]}, "own_bonds_Å": {"F1–Si2": 1.59, "Si2–F3": 1.6, "Si2–F4": 1.59, "Si2–Cl5": 2.19}, "bader_charge_e": -0.2, "bader_charges_e": {"F1": -0.85, "Si2": 2.99, "F3": -0.83, "F4": -0.86, "Cl5": -0.65}, "work_function_eV": {"clean": 5.15, "with_it": 5.43}, "d_band_centre_of_the_bonded_atoms_when_clean_eV": -1.26, "largest_move_of_a_slab_atom_Å": 0.2, "wavenumbers_cm-1": "125i 22 43 47 75 103 158 193 250 282 340 423 773 875 930", "structure_Å": "F1 0.00 0.00 2.80; Si2 1.59 -0.14 2.79; F3 1.93 0.26 4.30; F4 2.10 -1.64 2.67; Cl5 3.06 1.28 2.01; Si(s) 1.20 0.07 -0.02; Co(s) 3.21 1.24 -0.48"}}, "notes": ["SiClF3* is taken as it lands from the gas, with no full bond from its Si to the slab. A form with one may be much lower, and may be the one in which it lands on another face.", "In RPBE the reactant lies above the free molecule at this structure, so that method's rates here mean little."], "run_times": ["a search for a fragment's poses with the learned potential PET-MAD (113 atoms): 843 s on 16 vCPUs (Intel Xeon).", "a search for a step's saddles with the learned potential PET-MAD (113 atoms): 2,550 s on 16 vCPUs (AMD EPYC).", "rev-vdW-DF2 search for a saddle and its ends in our DFT code, with the learned potential PET-MAD choosing the steps, 3 runs (113 atoms): 754 to 6,087 s each on 16 vCPUs (AMD EPYC, Intel Xeon).", "rev-vdW-DF2 relaxation of a slab in our DFT code (108 atoms): 32 s on 16 vCPUs (AMD EPYC).", "rev-vdW-DF2 single point on a slab in our DFT code, with a search for lower electronic states, 3 runs (108 to 113 atoms): 27 to 418 s each on 16 vCPUs (AMD EPYC).", "r²SCAN+rVV10 single point on a slab in our DFT code, with a search for lower electronic states, 2 runs (108 to 113 atoms): 159 to 221 s each on 16 vCPUs (AMD EPYC).", "optB88-vdW single point on a slab in our DFT code, with a search for lower electronic states, 2 runs (108 to 113 atoms): 43 to 187 s each on 16 vCPUs (AMD EPYC, Intel Xeon).", "RPBE single point on a slab in our DFT code, with a search for lower electronic states, 2 runs (108 to 113 atoms): 38 to 94 s each on 16 vCPUs (AMD EPYC, Intel Xeon).", "searches for saddles and their ends with a learned potential, and not DFT (113 atoms): 22 s on one shared H100.", "rev-vdW-DF2 relaxation of a held top in our DFT code, with the learned potential PET-MAD choosing the steps, 2 runs (113 atoms): 84 to 90 s each on 16 vCPUs (AMD EPYC).", "rev-vdW-DF2 force constants of an adsorbate by finite differences in our DFT code (113 atoms): 931 s on 16 vCPUs (AMD EPYC)."]}